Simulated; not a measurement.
{"formula": "NiZn7", "space_group": "Fm-3m", "property": "orbital make-up of the electronic states", "method": {"name": "r²SCAN, with Löwdin's projections of the states", "program": "our DFT code", "known_error": "In our tests on 61 crystals, our DFT code and VASP agreed within 0.05 eV on a centre and 1 point on a share nine times in ten, but another choice of orbitals often changes a share by 10 to 60% of itself, and typically moves a centre by 0.1 eV, or by 0.3 for an early metal's d and 0.7 for a metal's p."}, "notes": ["Our DFT code projects the states on free atoms' orbitals, made orthogonal by Löwdin's method, and our own script averages over energy, so counts and shares are approximate.", "A shell's centre is the mean energy of the middle 80% of its filled states, over all its element's atoms, and its marks are the means around their 10% and 90% points. Its count includes its share of the bonds, so a formally empty shell has one too.", "In our tests against measurement (in arXiv:1505.05245 and arXiv:2007.11150), r²SCAN put the d states of Zn and Cd 1.6 to 3.2 eV too high.", "Energies are from the Fermi level, and states are counted down to −12 eV, or −17 for Zn 3d. A shell may have gaps between its marks, so its centre is a mean and needn't be a level. Weight in a distant band can pull a mark far out, and the centre too.", "Densities of states are of both spins, and are converged to about 5%, except beside narrow peaks and in dips. Those at the Fermi level are averaged over about 0.1 eV, so beside a steep edge they take in its tail."], "caution": "Some of these results are doubtful; see the notes after them.", "structure": {"cell": {"a": 7.508}, "sites": [["Ni", "4a", 0, 0, 0], ["Zn", "4b", 0.5, 0.5, 0.5], ["Zn", "24d", 0, 0.25, 0.25]], "relaxed_in": "r²SCAN", "starting_structure": "a calculated one from the Alexandria database"}, "values": {"filled_shells": {"Ni 3d": {"electrons_per_atom": 9.1, "centre_eV": -1.88, "lower_mark_eV": -2.9, "upper_mark_eV": -0.9}, "Zn 3d": {"electrons_per_atom": 10.0, "centre_eV": -8.07, "lower_mark_eV": -8.8, "upper_mark_eV": -7.4}}, "states_at_the_fermi_level_per_eV_per_atom": 0.21, "mean_states_per_eV_per_atom_in_ranges_from_the_fermi_level": {"−1.5 to 0 eV": 0.39, "−0.3 to 0 eV": 0.24, "0 to 0.3 eV": 0.21, "0 to 1.5 eV": 0.29}, "shares_at_the_fermi_level_percent": {"Ni 3d": 18, "Zn 3d": 2, "the rest": 80}, "states_at_the_fermi_level_per_eV_per_atom_of_its_element": {"Ni 3d": 0.3, "Zn 3d": 0.005}}, "ground_state": {"method": "r²SCAN", "program": "our DFT code", "energy_above_hull_meV_per_atom": 75, "magnetic_order": "none"}, "notes_on_the_results": {"notes": ["Within 1.5 eV of the Fermi level the density of states, per eV and atom and averaged over about 0.1 eV, is highest (0.68) at the lower end of that range. Within 1.5 eV of the Fermi level it is lowest (0.20) at +0.20 eV.", "The rest of the states lies in shells that aren't named, such as most elements' outer s, or in no orbital, as between the atoms. At the Fermi level it is so large that the named shells are a poor description. Most metals' empty p shells aren't projected on, so their neighbours' counts and shares take in part of that weight."]}, "run_times": {"this_property": ["Our DFT code, r²SCAN single point with density of states (8 atoms, 8×8×8 k-mesh, 15×15×15 k-mesh for the density of states): 30 s on 4 vCPUs (Intel Xeon)."]}}